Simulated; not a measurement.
{"series": "A metal's adatom takes a ligand from the terrace and desorbs (the metal and its face: Au on Au(111); the element that it takes: Br; its other ligands, which are O atoms: 0; the atoms of that element on the cell's terrace: 1)", "what_changes": "the atoms of that element that it already has", "about": "These values are gathered from the members' own records, and the series may have further members that aren't given here. A pair of members is compared in the methods that have both. The methods disagree on it if two put it in opposite orders, each by more than any stated margin, and it's otherwise too close to tell if one is within that margin. Signs are counted likewise. A percentage is null where the mean size is within the margin. Agreement between methods doesn't show that they're right.", "quantities": [{"quantity": "the barrier to the ligand's uptake, from the lowest earlier minimum, in eV", "methods_and_checks": ["Plane-wave PAW DFT on slabs in the DFT code, with no zero-point terms. A learned potential proposed the structures, r²SCAN+rVV10 converged them, and any other method is a single point on those. This sort of step hasn't been checked against measurements. In a related check of 14 measured bonds of H, O, Cl and I atoms to metals, r²SCAN+rVV10 overbound by a mean 12% (28% in the four with a halogen), where RPBE erred by 5%. RPBE has no dispersion term, so can put a state that dispersion binds, as it does a large adsorbed molecule, far too high. The methods' agreement is therefore also counted without it. Each member's path starts from just one arrangement. So a difference of several tenths of an eV, or as much as a barrier itself, may only reflect the side from which the ligand comes, or a missed path."], "members": [{"member": "0", "note": "Its own record lists a doubt. Its saddle is very loose, or another motion's. The barrier's saddle is that of the approach across the terrace, with the new bond's atoms still 3.9 Å apart. The barrier counts from before a move of 1.7 Å to the path's start, whose own saddle wasn't located.", "r²SCAN+rVV10": 0.0, "rev-vdW-DF2": -0.01, "RPBE": -0.03}, {"member": "1", "note": "Its own record lists a doubt. Its saddle is very loose, or another motion's. The barrier's saddle is that of the approach across the terrace, with the new bond's atoms still 5.7 Å apart. The new bond forms over another saddle than the barrier's, which r²SCAN+rVV10 puts at +0.05 eV from the surface before the step.", "r²SCAN+rVV10": 0.08, "rev-vdW-DF2": 0.05, "RPBE": 0.02}], "agreement": {"margin": 0.03, "all methods but RPBE": {"on_each_member's_sign": {"agree": 1, "disagree": 0, "too_close_to_tell": 1}, "on_each_pair's_order": {"agree": 1, "disagree": 0}}, "all methods": {"on_each_member's_sign": {"agree": 0, "disagree": 0, "too_close_to_tell": 2}, "on_each_pair's_order": {"agree": 1, "disagree": 0}}, "rev-vdW-DF2 against r²SCAN+rVV10": {"on_each_member's_sign": {"agree": 1, "disagree": 0, "too_close_to_tell": 1}, "on_each_pair's_order": {"agree": 1, "disagree": 0}, "mean_difference": -0.02, "mean_absolute_difference_as_percent_of_the_mean_size": 50.0, "mean_absolute_difference_in_changes_between_members_as_percent_of_their_mean_size": 25.0}, "RPBE against r²SCAN+rVV10": {"on_each_member's_sign": {"agree": 0, "disagree": 0, "too_close_to_tell": 2}, "on_each_pair's_order": {"agree": 1, "disagree": 0}, "mean_difference": -0.045, "mean_absolute_difference_as_percent_of_the_mean_size": 112.5, "mean_absolute_difference_in_changes_between_members_as_percent_of_their_mean_size": 37.5}}}, {"quantity": "the reaction energy of the ligand's uptake, to the lowest adsorbed product found, in eV", "methods_and_checks": ["Plane-wave PAW DFT on slabs in the DFT code, with no zero-point terms. A learned potential proposed the structures, r²SCAN+rVV10 converged them, and any other method is a single point on those. This sort of step hasn't been checked against measurements. In a related check of 14 measured bonds of H, O, Cl and I atoms to metals, r²SCAN+rVV10 overbound by a mean 12% (28% in the four with a halogen), where RPBE erred by 5%. RPBE has no dispersion term, so can put a state that dispersion binds, as it does a large adsorbed molecule, far too high. The methods' agreement is therefore also counted without it."], "members": [{"member": "0", "note": "Its own record lists a doubt.", "r²SCAN+rVV10": -0.26, "rev-vdW-DF2": -0.25, "RPBE": -0.32}, {"member": "1", "note": "Its own record lists a doubt.", "r²SCAN+rVV10": -0.27, "rev-vdW-DF2": -0.36, "RPBE": -0.58}], "agreement": {"margin": 0.03, "all methods but RPBE": {"on_each_member's_sign": {"agree": 2, "disagree": 0}, "on_each_pair's_order": {"agree": 0, "disagree": 0, "too_close_to_tell": 1}}, "all methods": {"on_each_member's_sign": {"agree": 2, "disagree": 0}, "on_each_pair's_order": {"agree": 0, "disagree": 0, "too_close_to_tell": 1}}, "rev-vdW-DF2 against r²SCAN+rVV10": {"on_each_member's_sign": {"agree": 2, "disagree": 0}, "on_each_pair's_order": {"agree": 0, "disagree": 0, "too_close_to_tell": 1}, "mean_difference": -0.04, "mean_absolute_difference_as_percent_of_the_mean_size": 18.9, "mean_absolute_difference_in_changes_between_members_as_percent_of_their_mean_size": null}, "RPBE against r²SCAN+rVV10": {"on_each_member's_sign": {"agree": 2, "disagree": 0}, "on_each_pair's_order": {"agree": 0, "disagree": 0, "too_close_to_tell": 1}, "mean_difference": -0.185, "mean_absolute_difference_as_percent_of_the_mean_size": 69.8, "mean_absolute_difference_in_changes_between_members_as_percent_of_their_mean_size": null}}}, {"quantity": "the desorption energy of the lowest adsorbed product found, in eV", "methods_and_checks": ["Plane-wave PAW DFT on slabs in the DFT code, with no zero-point terms. A learned potential proposed the structures, r²SCAN+rVV10 converged them, and any other method is a single point on those. This sort of step hasn't been checked against measurements. In a related check of 14 measured bonds of H, O, Cl and I atoms to metals, r²SCAN+rVV10 overbound by a mean 12% (28% in the four with a halogen), where RPBE erred by 5%. RPBE has no dispersion term, so can put a state that dispersion binds, as it does a large adsorbed molecule, far too high. The methods' agreement is therefore also counted without it."], "members": [{"member": "0", "note": "Its own record lists a doubt.", "r²SCAN+rVV10": 2.84, "rev-vdW-DF2": 2.33, "RPBE": 1.2}, {"member": "1", "note": "Its own record lists a doubt.", "r²SCAN+rVV10": 3.06, "rev-vdW-DF2": 2.51, "RPBE": 1.22}], "agreement": {"margin": 0.03, "all methods but RPBE": {"on_each_member's_sign": {"agree": 2, "disagree": 0}, "on_each_pair's_order": {"agree": 1, "disagree": 0}}, "all methods": {"on_each_member's_sign": {"agree": 2, "disagree": 0}, "on_each_pair's_order": {"agree": 0, "disagree": 0, "too_close_to_tell": 1}}, "rev-vdW-DF2 against r²SCAN+rVV10": {"on_each_member's_sign": {"agree": 2, "disagree": 0}, "on_each_pair's_order": {"agree": 1, "disagree": 0}, "mean_difference": -0.53, "mean_absolute_difference_as_percent_of_the_mean_size": 18.0, "mean_absolute_difference_in_changes_between_members_as_percent_of_their_mean_size": 18.2}, "RPBE against r²SCAN+rVV10": {"on_each_member's_sign": {"agree": 2, "disagree": 0}, "on_each_pair's_order": {"agree": 0, "disagree": 0, "too_close_to_tell": 1}, "mean_difference": -1.74, "mean_absolute_difference_as_percent_of_the_mean_size": 59.0, "mean_absolute_difference_in_changes_between_members_as_percent_of_their_mean_size": 90.9}}}, {"quantity": "the reaction energy, to the product in the gas, in eV", "methods_and_checks": ["Plane-wave PAW DFT on slabs in the DFT code, with no zero-point terms. A learned potential proposed the structures, r²SCAN+rVV10 converged them, and any other method is a single point on those. This sort of step hasn't been checked against measurements. In a related check of 14 measured bonds of H, O, Cl and I atoms to metals, r²SCAN+rVV10 overbound by a mean 12% (28% in the four with a halogen), where RPBE erred by 5%. RPBE has no dispersion term, so can put a state that dispersion binds, as it does a large adsorbed molecule, far too high. The methods' agreement is therefore also counted without it."], "members": [{"member": "0", "note": "Its own record lists a doubt.", "r²SCAN+rVV10": 2.58, "rev-vdW-DF2": 2.08, "RPBE": 0.88}, {"member": "1", "note": "Its own record lists a doubt.", "r²SCAN+rVV10": 2.79, "rev-vdW-DF2": 2.15, "RPBE": 0.64}], "agreement": {"margin": 0.03, "all methods but RPBE": {"on_each_member's_sign": {"agree": 2, "disagree": 0}, "on_each_pair's_order": {"agree": 1, "disagree": 0}}, "all methods": {"on_each_member's_sign": {"agree": 2, "disagree": 0}, "on_each_pair's_order": {"agree": 0, "disagree": 1}}, "rev-vdW-DF2 against r²SCAN+rVV10": {"on_each_member's_sign": {"agree": 2, "disagree": 0}, "on_each_pair's_order": {"agree": 1, "disagree": 0}, "mean_difference": -0.57, "mean_absolute_difference_as_percent_of_the_mean_size": 21.2, "mean_absolute_difference_in_changes_between_members_as_percent_of_their_mean_size": 66.7}, "RPBE against r²SCAN+rVV10": {"on_each_member's_sign": {"agree": 2, "disagree": 0}, "on_each_pair's_order": {"agree": 0, "disagree": 1}, "mean_difference": -1.93, "mean_absolute_difference_as_percent_of_the_mean_size": 71.7, "mean_absolute_difference_in_changes_between_members_as_percent_of_their_mean_size": 214.3}}}]}